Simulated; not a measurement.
{"formula": "Hf2Cu3Ga", "space_group": "Fmmm", "property": "Bader charges", "method": {"name": "r²SCAN, with Bader's analysis of the density", "program": "our DFT code", "known_error": "In our tests on over 100 crystals, our DFT code's and VASP's mean charges of an element differed by 0.01 e in the median, and by about 0.3 e at most, in perchlorates, where our DFT code's match a calculation with all the electrons."}, "notes": ["Sites are numbered by element in the order of the structure's list, and are given only where an element's atoms differ by 0.05 e or more.", "A Bader charge is not an oxidation state: in a salt it's usually smaller, and in an alloy it also counts how the atoms share the space.", "Our own script averages the atoms' charges, and gives any maximum of the density on a bond between two like atoms of a non-metal or metalloid to those atoms.", "Electrons between the atoms, as in an electride, count as an atom's unless the density has a maximum there.", "The values leave out spin–orbit coupling."], "values": {"mean_charges_e": {"Hf": 1.49, "Cu": -0.76, "Ga": -0.71}, "charges_of_unlike_sites_e": {"Hf1": 1.46, "Hf2": 1.52}, "mean_basin_volumes_Å3": {"Hf": 14.4, "Cu": 15.6, "Ga": 17.3}}, "structure": {"cell": {"a": 6.04, "b": 8.428, "c": 14.607}, "sites": [["Hf", "8f", 0.25, 0.25, 0.25], ["Hf", "8g", 0.2441, 0, 0], ["Cu", "8i", 0, 0, 0.1661], ["Cu", "16m", 0, 0.2497, 0.417], ["Ga", "8i", 0, 0, 0.3336]], "relaxed_in": "r²SCAN", "starting_structure": "a calculated one from the Alexandria database"}, "ground_state": {"method": "r²SCAN", "program": "our DFT code", "energy_above_hull_meV_per_atom": 70, "magnetic_order": "none"}, "run_times": {"this_property": ["Our DFT code, r²SCAN single point with Bader charges (12 atoms, 504 k-points): 20 s on 16 vCPUs (Intel Xeon)."]}}